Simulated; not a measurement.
{"formula": "Bi0.2Sb1.8Te3", "space_group": "R-3m", "property": "random alloy", "of": {"alloy": "(Bi1-xSbx)2Te3", "x": 0.9}, "method": {"name": "r²SCAN+rVV10 on a special quasirandom cell of 75 atoms, at 0 K and without the entropy of mixing; the gap is HSE06's without spin–orbit coupling, self-consistent on one k-point, plus what a dense mesh adds in the end members, and with degenerate band edges averaged", "program": "The DFT code, and icet 4.0 for the arrangement"}, "notes": ["A point with no name holds a band edge of an end member, and in the alloy may lie on a valley's slope.", "In our tests two codes' mixing energies differed by up to 1.3 meV per atom, which here would be 0.04 eV in the interaction parameter.", "The cell holds only 3 Bi atoms, so it is a rough stand-in for a random alloy, above all for the bowing.", "The distances are means over each shared site's 6 nearest atoms.", "The formation energy is relative to rhombohedral Sb, rhombohedral Bi and trigonal Te.", "Our list of phases has no other structure of this formula, so none was compared.", "Coordinates of k are in the reciprocal axes of the conventional cell."], "structure": {"cell": {"a": 4.297, "c": 30.968}, "sites": [[{"Bi": 0.1, "Sb": 0.9}, "6c", 0, 0, 0.3974], ["Te", "3a", 0, 0, 0], ["Te", "6c", 0, 0, 0.2144]], "relaxed_in": "r²SCAN+rVV10", "starting_structure": "one between the relaxed Bi2Te3 and Sb2Te3, both begun in the structure of Bi2Te3, which is a measured one from the Crystallography Open Database"}, "values": {"band_gap_eV": 0.45, "band_gap_with_spin_orbit_eV": null, "gap_type": "direct", "valence_top_at": "Γ", "conduction_bottom_at": "Γ", "gaps_to_the_conduction_edge_at_other_points_eV": {"near k = (0, 0.07, 1.04)": 0.57, "near k = (0.07, 0.07, 0)": 0.66, "zone-boundary point k = (0.5, 0, 0.5)": 0.69, "near k = (0.23, 0, 0.8)": 0.8}, "bowing_at_this_x_eV": 0.32, "end_members_gaps_in_this_structure_eV": {"Bi2Te3": 0.86, "Sb2Te3": 0.43}, "mixing_energy_meV_per_atom": 0.6, "interaction_parameter_eV_per_shared_site": 0.017, "formation_energy_eV_per_atom": -0.147, "density_g_per_cm3": 6.48, "volume_Å3_per_atom": 33.01, "volume_above_vegards_law_percent": -0.1, "mean_nearest_neighbour_distances_Å": {"Bi–Te": 3.14, "Sb–Te": 3.09}}, "ground_state": {"method": "r²SCAN+rVV10", "program": "dft", "energy_above_hull_meV_per_atom": 1}, "notes_on_the_results": {"notes": ["The gap with spin–orbit coupling has no value, since the coupling may have inverted r²SCAN+rVV10's bands, whose gap is 0.30 eV without it. Taken as it stands, the coupling's change of −0.11 eV would give 0.34 eV.", "The structure is the supercell's average, in Bi2Te3's symmetry, and the atoms lie up to 0.11 Å from its sites. A learned potential took the relaxation's first steps, and DFT finished it."], "on_the_method": {"known_error": "In our tests on 27 semiconductors to which it gave under 1 eV, HSE06 missed the measured gap by 0.2 eV on average."}}, "run_times": {"this_property": ["r²SCAN+rVV10 single point, 8 runs (5 atoms): from 10 s (100 k-points) to 22 s (64 k-points, spin-polarised) on 4 vCPUs, summing to 2.1 min.", "r²SCAN+rVV10 relaxation, 5 runs (5 atoms): from 28 s (64 k-points, 5 steps) to 67 s (121 k-points, 10 steps) on 4 vCPUs, summing to 4.2 min.", "r²SCAN+rVV10 relaxation, 3 runs: from 31 s (5 atoms, 338 k-points, 8 steps) to 48 min (75 atoms, 2×2×2 k-mesh, 8 steps) on 16 vCPUs (Intel Xeon), summing to 49 min.", "r²SCAN+rVV10 single point with band energies, 7 runs (5 atoms): from 8 s (144 k-points, bands at 23 k-points) to 20 s (144 k-points, bands at 94 k-points) on 4 vCPUs, summing to 88 s.", "r²SCAN+rVV10 single point with band energies (75 atoms, 1 k-point, bands at 13 k-points): 13 min on 16 vCPUs (Intel Xeon).", "r²SCAN+rVV10+SOC single point with band energies, 3 runs (5 atoms): from 28 s (100 k-points, bands at 6 k-points) to 61 s (15 k-points, bands at 7 k-points) on 4 vCPUs (Intel Xeon), summing to 2.5 min.", "r²SCAN+rVV10+SOC single point with band energies (5 atoms, 100 k-points, with a search for the band edges): 66 s on 16 vCPUs (Intel Xeon).", "r²SCAN+rVV10+SOC single point with band energies (75 atoms, 1 k-point, bands at 1 k-point): 33 min on 32 vCPUs (AMD EPYC).", "The learned potential PET-MAD, first guess at the structure, which DFT may not use (5 atoms): 10 s on 4 vCPUs (Intel Xeon).", "The learned potential PET-MAD, relaxations of the shaken end members, with the choice of their supercell (75 atoms): 55 s on 4 vCPUs (AMD EPYC).", "HSE06 single point with band energies, 4 runs (5 atoms, bands at 7 k-points): from 48 s (100 k-points) to 99 s (15 k-points) on 16 vCPUs, summing to 5.2 min.", "icet and the learned potential PET-MAD, search for a special quasirandom structure, and its relaxation to start DFT from (75 atoms): 28 s on 4 vCPUs (Intel Xeon).", "HSE06 single point with unfolded bands (75 atoms, 1 k-point, bands at 5 k-points): 21 min on 32 vCPUs (AMD EPYC).", "Together these used 48 vCPU-hours.", "Of these, the runs added for a random alloy's supercell used 47 vCPU-hours.", "Its runs, timed or not, include those on its pure end members."]}}